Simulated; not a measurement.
{"formula": "Ca2ZrMoO6", "space_group": "P2_1/c", "property": "phonon spectrum", "method": {"name": "harmonic phonons by finite displacements in r²SCAN+U", "program": "The DFT code for the forces and phonopy 4.13 for the interpolation, with our own scripts for the force constants and sums", "known_error": "In our tests of r²SCAN on magnetic insulators, mostly with a U, the highest optical frequency at Γ, without any longitudinal shift, was typically 1% from the measured one and at worst 35% (17 crystals), and the entropy, which lacks the spins' part, up to 22% too low (4)."}, "notes": ["The force constants are from frozen waves at 8 distinct wavevectors, on a superlattice that is at least 11 Å across.", "Its magnetic state has less symmetry than its space group, as has any distortion that comes with it, which can split modes, and where it makes two kinds of one named point, the softer is listed.", "The LO–TO splitting is from Born charges and ε∞ found by perturbation theory with PBEsol+U, on the crystal as relaxed in PBEsol+U, with a U of 4.38 eV on Mo, so the longitudinal modes and the highest frequency are less sure than the rest.", "The sums over the modes are given whether or not the crystal survives to each temperature, and leave out anharmonicity, thermal expansion and the spins' part.", "An instability between the calculated wavevectors could be missed, as could a weak one to a uniform strain.", "The Debye temperature is that of a Debye spectrum with the same mean frequency, and can lie far from the usual one, which rests on the sound waves.", "The dispersion's lines are in the reciprocal axes of the conventional cell, and run from Γ up to the wave that doubles the primitive cell. A point with * is interpolated, which is least sure for the lowest branches, and can make a real mode imaginary. At ζ = 0 the longitudinal modes have their shift for that direction. The moments make some equivalent directions unlike. Each line is only one of those, and its indices don't say which.", "Wavevectors q are in the reciprocal axes of the conventional cell.", "The remaining notes are on the crystal's structure and ground state.", "The gap in r²SCAN+U may be too narrow, but a U on Mo or W can also open a gap in a crystal that is really a metal.", "r²SCAN+U can choose the wrong magnetic order, or give one to a crystal that really has none."], "structure": {"cell": {"a": 5.543, "b": 5.713, "c": 9.645, "beta": 125.28}, "sites": [["Ca", "4e", 0.2656, 0.0519, 0.7492], ["Zr", "2a", 0, 0, 0], ["Mo", "2d", 0.5, 0, 0.5], ["O", "4e", 0.1532, 0.0353, 0.2554], ["O", "4e", 0.2559, 0.7053, 0.0567], ["O", "4e", 0.3588, 0.2095, 0.0538]], "relaxed_in": "r²SCAN+U (U = 2.7 eV on Mo)", "starting_structure": "a calculated one from the Alexandria database"}, "values": {"has_imaginary_modes": false, "highest_frequency_cm-1": 777, "optical_frequencies_at_gamma_cm-1": [99, 118, 138, 147, 148, 149, 166, 166, 170, 172, 178, 182, 198, 208, 215, 220, 226, 230, 238, 240, 251, 254, 255, 279, 280, 288, 290, 294, 306, 308, 328, 341, 350, 351, 352, 354, 371, 383, 402, 408, 415, 417, 424, 447, 456, 484, 501, 506, 508, 519, 525, 558, 588, 613, 731, 749, 777], "frequencies_at_zone_boundary_cm-1": {"q = (0, 0, 1/2)": [72, 72, 86, 86, 124, 125, 153, 153, 155, 156, 180, 180, 184, 184, 192, 192, 210, 210, 224, 224, 229, 229, 245, 245, 259, 260, 275, 276, 298, 299, 313, 313, 318, 318, 340, 340, 359, 360, 367, 368, 395, 395, 427, 427, 432, 433, 455, 455, 492, 493, 518, 518, 538, 539, 600, 602, 729, 730, 763, 764], "q = (1/2, 1/2, 1/2)": [83, 83, 104, 104, 134, 134, 142, 142, 147, 147, 156, 157, 165, 166, 194, 195, 211, 211, 218, 218, 228, 228, 233, 233, 249, 249, 272, 272, 294, 294, 308, 309, 309, 311, 355, 356, 364, 365, 368, 369, 396, 396, 403, 404, 459, 459, 459, 460, 498, 499, 505, 505, 525, 526, 576, 579, 724, 729, 757, 759], "q = (0, 1/2, 1/2)": [98, 98, 111, 112, 129, 129, 137, 138, 146, 146, 164, 164, 193, 194, 208, 209, 210, 210, 230, 230, 243, 243, 246, 246, 270, 271, 271, 271, 291, 291, 311, 312, 315, 315, 333, 333, 355, 355, 379, 381, 381, 382, 409, 409, 454, 454, 458, 458, 525, 525, 530, 532, 550, 550, 581, 583, 745, 746, 758, 758], "q = (1/2, 0, 1/2)": [99, 100, 110, 110, 131, 131, 137, 138, 141, 142, 154, 155, 194, 195, 197, 197, 209, 209, 214, 214, 223, 223, 244, 244, 261, 261, 271, 271, 299, 299, 307, 307, 334, 334, 342, 342, 349, 350, 365, 365, 390, 390, 402, 403, 456, 456, 478, 479, 503, 504, 536, 536, 540, 542, 579, 580, 731, 731, 759, 759], "q = (0, 1/2, 0)": [103, 103, 108, 109, 123, 123, 140, 140, 146, 146, 170, 170, 182, 182, 190, 191, 205, 205, 224, 224, 241, 241, 245, 245, 266, 266, 282, 282, 297, 297, 303, 303, 317, 317, 338, 338, 349, 349, 382, 383, 393, 394, 402, 403, 445, 445, 466, 466, 504, 504, 536, 536, 545, 546, 582, 584, 740, 740, 760, 760], "q = (1/2, 0, 0)": [105, 105, 107, 116, 123, 125, 129, 140, 143, 153, 154, 158, 177, 196, 199, 206, 209, 216, 224, 228, 232, 242, 246, 251, 253, 253, 261, 269, 301, 306, 313, 326, 328, 329, 340, 342, 345, 347, 375, 376, 384, 392, 396, 398, 455, 463, 472, 472, 520, 525, 532, 537, 547, 549, 576, 580, 739, 745, 753, 754], "q = (1/2, 1/2, 0)": [116, 116, 117, 118, 126, 126, 143, 143, 145, 145, 155, 156, 169, 170, 184, 184, 198, 199, 212, 212, 225, 225, 229, 230, 276, 276, 284, 285, 288, 288, 302, 303, 342, 343, 350, 350, 361, 362, 375, 375, 382, 384, 394, 394, 445, 446, 485, 485, 496, 496, 514, 514, 544, 544, 568, 571, 739, 740, 749, 750]}, "dispersion_cm-1": {"(ζ, 0, 0)": {"ζ = 0": [0, 0, 0, 99, 119, 138, 148, 148, 149, 166, 170, 172, 178, 179, 182, 200, 208, 215, 220, 226, 238, 239, 240, 254, 255, 277, 280, 288, 288, 294, 296, 306, 311, 329, 341, 350, 352, 354, 356, 382, 402, 408, 412, 417, 424, 444, 447, 456, 484, 501, 506, 513, 519, 558, 588, 613, 709, 731, 749, 777], "ζ = 1/4*": [70, 76, 106, 119, 123, 132, 133, 139, 149, 151, 161, 169, 174, 188, 188, 195, 203, 212, 214, 221, 236, 240, 243, 257, 260, 261, 273, 295, 296, 297, 305, 314, 323, 328, 339, 342, 353, 354, 366, 371, 376, 399, 404, 416, 442, 460, 461, 463, 499, 511, 521, 525, 533, 549, 582, 599, 720, 736, 748, 772], "ζ = 1/2": [105, 105, 107, 116, 123, 125, 129, 140, 143, 153, 154, 158, 177, 196, 199, 206, 209, 216, 224, 228, 232, 242, 246, 251, 253, 253, 261, 269, 301, 306, 313, 326, 328, 329, 340, 342, 345, 347, 375, 376, 384, 392, 396, 398, 455, 463, 472, 472, 520, 525, 532, 537, 547, 549, 576, 580, 739, 745, 753, 754]}, "(0, ζ, 0)": {"ζ = 0": [0, 0, 0, 100, 118, 140, 147, 148, 149, 166, 166, 170, 173, 178, 182, 198, 215, 219, 223, 226, 230, 238, 240, 251, 255, 268, 279, 282, 288, 290, 294, 308, 324, 341, 346, 350, 351, 354, 371, 383, 393, 402, 408, 415, 424, 428, 447, 457, 484, 503, 508, 511, 525, 558, 588, 613, 721, 731, 749, 777], "ζ = 1/4*": [60, 64, 108, 116, 125, 131, 138, 147, 150, 154, 159, 164, 167, 179, 185, 194, 203, 212, 224, 228, 231, 239, 254, 255, 261, 268, 278, 282, 290, 293, 300, 317, 322, 325, 337, 339, 348, 360, 369, 385, 394, 397, 405, 417, 430, 431, 461, 463, 503, 506, 509, 515, 538, 556, 581, 605, 728, 736, 749, 775], "ζ = 1/2": [103, 103, 108, 109, 123, 123, 140, 140, 146, 146, 170, 170, 182, 182, 190, 191, 205, 205, 224, 224, 241, 241, 245, 245, 266, 266, 282, 282, 297, 297, 303, 303, 317, 317, 338, 338, 349, 349, 382, 383, 393, 394, 402, 403, 445, 445, 466, 466, 504, 504, 536, 536, 545, 546, 582, 584, 740, 740, 760, 760]}, "(0, 0, ζ)": {"ζ = 0": [0, 0, 0, 99, 125, 138, 148, 149, 150, 166, 170, 172, 173, 178, 182, 200, 208, 215, 220, 226, 238, 240, 251, 254, 255, 279, 280, 288, 289, 294, 297, 306, 309, 329, 341, 350, 352, 354, 371, 383, 402, 408, 415, 417, 421, 424, 447, 456, 485, 501, 506, 519, 525, 558, 588, 613, 707, 731, 749, 777], "ζ = 1/4*": [39, 45, 84, 95, 113, 129, 135, 153, 159, 169, 171, 179, 182, 186, 191, 197, 199, 206, 218, 221, 236, 241, 248, 254, 259, 268, 276, 285, 293, 297, 303, 307, 314, 325, 341, 346, 354, 359, 367, 375, 400, 404, 414, 423, 427, 436, 442, 461, 486, 499, 512, 520, 523, 553, 592, 610, 716, 733, 753, 774], "ζ = 1/2": [72, 72, 86, 86, 124, 125, 153, 153, 155, 156, 180, 180, 184, 184, 192, 192, 210, 210, 224, 224, 229, 229, 245, 245, 259, 260, 275, 276, 298, 299, 313, 313, 318, 318, 340, 340, 359, 360, 367, 368, 395, 395, 427, 427, 432, 433, 455, 455, 492, 493, 518, 518, 538, 539, 600, 602, 729, 730, 763, 764]}}, "density_of_states": {"bin_width_cm-1": 40, "percent_of_modes": [0, 1, 5, 11, 9, 10, 9, 9, 8, 8, 3, 6, 5, 5, 3, 0, 0, 0, 5, 1]}, "mean_frequency_cm-1": 332, "mean_frequency_by_element_cm-1": {"Ca": 205, "Zr": 232, "Mo": 247, "O": 405}, "debye_temperature_of_the_mean_frequency_K": 636, "widest_gap_cm-1": 86, "branch_groups": [{"branches": 54, "range_cm-1": [0, 558], "kinetic_energy_percent": {"O": 56, "Ca": 22, "Mo": 11, "Zr": 11}}, {"branches": 2, "range_cm-1": [565, 613], "kinetic_energy_percent": {"O": 98}}, {"branches": 4, "range_cm-1": [699, 777], "kinetic_energy_percent": {"O": 95}}], "zero_point_energy_meV_per_atom": 61.7, "vibrational_free_energy_meV_per_atom": {"50 K": 62, "100 K": 60, "200 K": 52, "298 K": 35, "600 K": -53, "1000 K": -226}, "vibrational_entropy_J_per_K_mol_atoms": {"50 K": 0.8, "100 K": 4.2, "200 K": 12.6, "298 K": 19.8, "600 K": 35.1, "1000 K": 47.3}, "isochoric_heat_capacity_J_per_K_mol_atoms": {"50 K": 2.4, "100 K": 8.1, "200 K": 16.0, "298 K": 19.8, "600 K": 23.4, "1000 K": 24.4}, "isochoric_specific_heat_at_298_K_J_per_g_K": 0.545, "mean_on_site_force_constant_N_per_m": {"Ca": 115, "Zr": 362, "Mo": 435, "O": 182}, "rms_displacement_along_one_axis_at_298_K_Å": {"Ca": 0.084, "Zr": 0.058, "Mo": 0.054, "O": 0.082}, "rms_displacement_along_one_axis_at_0_K_Å": {"Ca": 0.049, "Zr": 0.032, "Mo": 0.03, "O": 0.057}, "rms_displacement_by_axis_at_298_K_Å": {"Ca": {"a": 0.082, "b": 0.078, "c": 0.089}, "Zr": {"a": 0.06, "b": 0.056, "c": 0.06}, "Mo": {"a": 0.054, "b": 0.052, "c": 0.054}, "O": {"a": 0.081, "b": 0.081, "c": 0.083}}}, "ground_state": {"method": "r²SCAN+U", "program": "dft", "energy_above_hull_meV_per_atom": 8, "magnetic_order": "antiferromagnetic"}, "notes_on_the_results": {"notes": ["The optical frequencies at Γ are without the shift of the longitudinal modes, which takes none above the highest.", "The zone's boundary is listed only where a wave doubles the cell. The softest mode there has 29% of its kinetic energy on Zr, 27% on Mo, 24% on O and 20% on Ca, and moves the atoms mostly along a.", "The forces are those of its calculated antiferromagnetic order at 0 K."]}, "run_times": {"this_property": ["r²SCAN+U single point, 289 runs (spin-polarised): from 64 s (40 atoms, 4×4×4 k-mesh) to 6.6 min (80 atoms, 32 k-points) on 16 vCPUs, summing to 14 h.", "PBEsol+U single point, 3 runs (40 atoms, spin-polarised): from 16 s (16 k-points) to 42 s (90 k-points) on 16 vCPUs (AMD EPYC), summing to 76 s.", "PBEsol+U search for the lowest filling of the orbitals (40 atoms, 8 k-points, spin-polarised, light settings): 3.5 min on 4 vCPUs (AMD EPYC).", "PBEsol+U relaxation (40 atoms, 16 k-points, spin-polarised, 7 steps): 37 s on 16 vCPUs (AMD EPYC).", "PBEsol+U single point with band energies, 3 runs (40 atoms, 90 k-points, spin-polarised): from 53 s (bands at 17 k-points) to 96 s (bands at 93 k-points) on 16 vCPUs (AMD EPYC), summing to 3.6 min.", "PBEsol+U DFPT permittivity and Born charges with their ground state (40 atoms, 36 k-points, further k-points of its own for the field's response, spin-polarised): 6.8 min on 16 vCPUs (AMD EPYC).", "phonopy, phonon spectrum and thermal properties from given force constants (20 atoms): 11 s on 4 vCPUs (AMD EPYC).", "phonopy, phonon density of states from given force constants (20 atoms): 6 s on 4 vCPUs (AMD EPYC).", "phonopy, phonon dispersion from given force constants (20 atoms): 2 s on 4 vCPUs (AMD EPYC).", "Together these used 230 vCPU-hours."]}}